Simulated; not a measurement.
{"formula": "Ba2Ag3AuIn4", "space_group": "P-4m2", "property": "electric field gradients and quadrupole couplings", "method": {"name": "r²SCAN", "program": "dft", "known_error": "These runs use's own PAW data, which differ from the ground state's."}, "notes": ["The gradients are for atoms at rest. Vzz is the tensor's principal value of largest size. A coupling is the size of eQVzz/h, for the isotope's tabulated quadrupole moment Q (Stone, IAEA, INDC(NDS)-0833, 2021). A site's number counts its element's sites in the structure's order.", "Spin–orbit coupling is left out, which can move the gradients at and beside Au and In. In our tests it moved some heavy elements' by next to nothing, and Bi's in Bi₂Se₃ by over half."], "caution": "Some of these results are doubtful; see the notes after them.", "values": {"sites": {"Ba": {"Vzz_1e21_V_per_m2": 0.56, "asymmetry": 0.74, "isotope": "137Ba", "quadrupole_coupling_size_MHz": 3.18, "highest_NQR_line_MHz": 1.73}, "Ag1": {"Vzz_1e21_V_per_m2": 2.27, "asymmetry": 0.0}, "Ag2": {"Vzz_1e21_V_per_m2": -0.91, "asymmetry": 0.25}, "Au": {"Vzz_1e21_V_per_m2": 6.82, "asymmetry": 0.0, "Vzz_axis": "along c", "isotope": "197Au", "quadrupole_coupling_size_MHz": 90.2, "highest_NQR_line_MHz": 45.1}, "In1": {"Vzz_1e21_V_per_m2": -6.71, "asymmetry": 0.0, "isotope": "115In", "quadrupole_coupling_size_MHz": 125, "highest_NQR_line_MHz": 20.9}, "In2": {"Vzz_1e21_V_per_m2": -6.71, "asymmetry": 0.0, "isotope": "115In", "quadrupole_coupling_size_MHz": 125, "highest_NQR_line_MHz": 20.9}, "In3": {"Vzz_1e21_V_per_m2": null}}}, "structure": {"cell": {"a": 4.832, "c": 11.51}, "sites": [["Ba", "2g", 0, 0.5, 0.2447], ["Ag", "1a", 0, 0, 0], ["Ag", "2g", 0, 0.5, 0.6344], ["Au", "1b", 0.5, 0.5, 0], ["In", "1c", 0.5, 0.5, 0.5], ["In", "1d", 0, 0, 0.5], ["In", "2g", 0, 0.5, 0.8802]], "relaxed_in": "r²SCAN", "starting_structure": "a calculated one from the Alexandria database"}, "ground_state": {"method": "r²SCAN", "program": "dft", "energy_above_hull_meV_per_atom": 39, "magnetic_order": "none"}, "notes_on_the_results": {"notes": ["In 10²¹ V/m², Vzz comes out as +0.83 (asymmetry 0.39) at In3. That isn't given as a value, since it changes much with the k-points.", "By Löwdin's projections in the DFT code, Au's d orbitals hold 9.66 electrons, and dxy + dx²−y² − (dxz + dyz)/2 − dz² is −0.01, with z along the axis of Vzz. These counts move charge from anions to cations, so they compare only between sites with like neighbours, and to about 0.03 electron. A positive imbalance makes Vzz more positive, but uneven p orbitals, which aren't counted, often outweigh it.", "The gradient at Au is less sure than the known error says. Those of linear gold(I) were 11 to 38% too small, and those of square-planar gold(III) up to 1.9 mm/s off, most of all where the measured one is near zero.", "At Ba, Ag1, Ag2, In1 and In2, a coarser mesh of k-points may change the gradient by up to a quarter, or by 0.04 × 10²¹ V/m² where it is small."]}, "run_times": {"this_property": ["r²SCAN single point with electric field gradients (10 atoms, 1,440 k-points): 1.9 min on 4 vCPUs (Intel Xeon).", "r²SCAN single point with electric field gradients on a coarser k-mesh as a check (10 atoms, 726 k-points): 60 s on 4 vCPUs (Intel Xeon).", "r²SCAN single point (10 atoms, 294 k-points): 38 s on 4 vCPUs (AMD EPYC).", "Together these used 14 vCPU-minutes."]}}